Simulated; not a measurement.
{"formula": "Nb3Al", "space_group": "Pm-3n", "property": "relaxed structure and ground state", "method": {"name": "AM05", "program": "VASP 6.6.1", "in_general": "The crystal is relaxed with density functional theory in VASP, a plane-wave PAW code, using AM05, a GGA functional, with spin. DFT starts from a learned potential's guess (PET-MAD or PET-OMat) where that lies near the starting structure, and from the starting structure too where the guess goes far. A few collinear magnetic orders are tried wherever a moment survives, and the relaxation keeps the starting symmetry unless such an order lowers it. All this is at 0 K, for perfectly ordered crystals, without zero-point energy, spin–orbit coupling, a Hubbard U or long-range dispersion forces. VASP gives the energies, forces and stresses, and our own optimiser moves the atoms and the cell, with the stress corrected for the finite cutoff."}, "values": {"volume_Å3_per_atom": 16.96, "density_g_per_cm3": 7.48, "formation_energy_eV_per_atom": -0.184, "band_gap_eV": 0.0, "magnetic_order": "none"}, "structure": {"cell": {"a": 5.138}, "sites": [["Nb", "6c", 0.25, 0, 0.5], ["Al", "2a", 0, 0, 0]], "relaxed_in": "AM05", "starting_structure": "a calculated one from the Materials Project", "before_relaxation": {"space_group": "Pm-3n", "cell": {"a": 5.207}, "sites": [["Nb", "6c", 0.25, 0, 0.5], ["Al", "2a", 0, 0, 0]]}}, "notes_on_the_results": {"notes": ["Relaxed Nb₃Al: space group Pm-3n, 8 atoms in the primitive cell, 16.96 Å³ per atom, 7.48 g/cm³", "Neighbours: Nb has 10 Nb (2 at 2.57 and 8 at 3.15 Å) and 4 Al at 2.87 Å. Al has 12 Nb at 2.87 Å [icosahedron].", "Formation energy: −0.184 eV per atom, from bcc Nb (space group Im-3m) and fcc Al (space group Fm-3m).", "Magnetism: no moments. No lower state came from starting with parallel or opposed spins.", "Band gap (AM05): none, so it is a metal. The density of states at the Fermi level, averaged over about 0.1 eV, is 1.62 per eV per atom."]}, "run_times": {"this_calculation": ["VASP, AM05 single point, 6 runs (8 atoms): from 21 s (256 k-points, light settings) to 3.1 min (32 k-points, spin-polarised, light settings) on 16 vCPUs, summing to 6.0 min.", "VASP, AM05 single point, 3 runs (16 atoms, 128 k-points, spin-polarised, light settings): 1.7 to 3.0 min each on 32 vCPUs, summing to 7.2 min.", "The learned potential PET-OMat, finite-difference Hessian to precondition DFT's relaxation (8 atoms): 11 s on 4 vCPUs (AMD EPYC).", "VASP, AM05 relaxation (8 atoms, 128 k-points, 3 steps): 41 s on 16 vCPUs (Intel Xeon).", "VASP, AM05 single point with band energies (8 atoms, 500 k-points, bands at 44 k-points): 60 s on 16 vCPUs (AMD EPYC).", "Together these used 5.9 vCPU-hours."]}}